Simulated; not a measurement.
{"formula": "LiPd4HgP", "space_group": "P4/mmm", "property": "plasma frequency and Fermi velocity", "method": {"name": "r²SCAN", "program": "The DFT code and BoltzTraP2 26.3.1", "known_error": "In our tests on 28 metals, its plasma frequencies missed the measured ones by 13% in the median and were mostly too high, most of all in the magnets Fe and FeSn, at 1.7 and 2.6 times the measured."}, "notes": ["BoltzTraP2 interpolated the bands from 1092 irreducible k-points. The sums over the Fermi surface are at 300 K, without spin–orbit coupling. The plasma frequency is Drude's, unscreened. All electrons are taken to have one mean free path λ, which isn't calculated. Correlations that make electrons heavier are left out."], "structure": {"cell": {"a": 3.947, "c": 6.967}, "sites": [["Li", "1a", 0, 0, 0], ["Pd", "4i", 0, 0.5, 0.2998], ["Hg", "1c", 0.5, 0.5, 0], ["P", "1b", 0, 0, 0.5]], "relaxed_in": "r²SCAN", "starting_structure": "a calculated one, made by putting other elements into a structure from the Materials Project or the Crystallography Open Database and relaxing it with the learned potential PET-OMat"}, "values": {"plasma_frequency_eV": 4.1, "rms_fermi_velocity_1e5_m_per_s": 6.61, "resistivity_times_mean_free_path_1e-16_ohm_m2": 20.8, "lowest_plasma_frequency_eV": 3.81, "highest_plasma_frequency_eV": 4.61, "resistivity_times_mean_free_path_along_best_axis_1e-16_ohm_m2": 16.2, "resistivity_times_mean_free_path_along_worst_axis_1e-16_ohm_m2": 24.3}, "ground_state": {"method": "r²SCAN", "program": "dft", "energy_above_hull_meV_per_atom": 19, "magnetic_order": "none"}, "notes_on_the_results": {"notes": ["The plasma frequency is 3.81 eV in the ab plane and 4.61 along c, with a root mean square of 4.10. On their own k-mesh, these sums have 0.23 states per eV and atom at the Fermi level.", "The resistivity times λ is 24.3 × 10⁻¹⁶ Ω m² in the ab plane and 16.2 along c, with a harmonic mean of 20.8."]}, "run_times": {"this_property": ["r²SCAN single point with band energies, 2 runs (7 atoms, 392 k-points): 13 s (bands at 75 k-points) and 15 s (bands at 192 k-points) on 4 vCPUs (Intel Xeon).", "r²SCAN single point with band energies, 5 runs (7 atoms, 392 k-points): from 6 s to 12 s (both of those: bands at 320 k-points) on 16 vCPUs, summing to 39 s.", "BoltzTraP2, band interpolation and Boltzmann transport, 4 runs (7 atoms, 4 bands): from 11 s (192 irreducible k-points) to 15 s (1,092 irreducible k-points) on 4 vCPUs (Intel Xeon), summing to 49 s.", "Together these used 16 vCPU-minutes."]}}